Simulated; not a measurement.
{"formula": "La6GeP2Se3", "space_group": "C2/m", "property": "orbital make-up of the electronic states", "method": {"name": "r²SCAN+rVV10, with Löwdin's projections of the states", "program": "our DFT code", "known_error": "In our tests on 61 crystals, our DFT code and VASP agreed within 0.05 eV on a centre and 1 point on a share nine times in ten, but another choice of orbitals often changes a share by 10 to 60% of itself, and typically moves a centre by 0.1 eV, or by 0.3 for an early metal's d and 0.7 for a metal's p."}, "notes": ["Our DFT code projects the states on free atoms' orbitals, made orthogonal by Löwdin's method, and our own script averages over energy, so counts and shares are approximate.", "A shell's centre is the mean energy of the middle 80% of its filled states, over all its element's atoms, and its marks are the means around their 10% and 90% points. Its count includes its share of the bonds, so a formally empty shell has one too.", "Energies are from the Fermi level, and states are counted down to −12 eV, or −17 for La 5d, Ge 4s, Ge 4p, P 3p and Se 4p. A shell may have gaps between its marks, so its centre is a mean and needn't be a level. Weight in a distant band can pull a mark far out, and the centre too.", "Densities of states are of both spins, and are converged to about 5%, except beside narrow peaks and in dips. Those at the Fermi level are averaged over about 0.1 eV, so beside a steep edge they take in its tail.", "The rest of the states lies in shells that aren't named, such as most elements' outer s, or in no orbital, as between the atoms. Most metals' empty p shells aren't projected on, so their neighbours' counts and shares take in part of that weight.", "The d shell of La is wide enough to take in part of the neighbours' states, so its weight in the filled states and at the Fermi level can be too high.", "The f shell of La is empty in the free atom, so its count is mixed in from other states, and its weight in the filled states and at the Fermi level depends much on the projection.", "These states are calculated without spin–orbit coupling, which would split Se 4p."], "structure": {"cell": {"a": 18.858, "b": 4.307, "c": 8.661, "beta": 103.74}, "sites": [["La", "4i", 0.1644, 0, 0.0922], ["La", "4i", 0.1701, 0, 0.5745], ["La", "4i", 0.4967, 0, 0.7546], ["Ge", "2a", 0, 0, 0], ["P", "4i", 0.3321, 0, 0.6648], ["Se", "2c", 0, 0, 0.5], ["Se", "4i", 0.3332, 0, 0.1678]], "relaxed_in": "r²SCAN+rVV10", "starting_structure": "a calculated one from the Alexandria database"}, "values": {"filled_shells": {"La 5d": {"electrons_per_atom": 2.0, "centre_eV": null, "lower_mark_eV": null, "upper_mark_eV": -0.6}, "La 4f": {"electrons_per_atom": 0.2, "centre_eV": -2.22, "lower_mark_eV": -4.6, "upper_mark_eV": -0.3}, "Ge 4s": {"electrons_per_atom": 1.3, "centre_eV": -7.58, "lower_mark_eV": -7.7, "upper_mark_eV": -6.9}, "Ge 4p": {"electrons_per_atom": 3.0, "centre_eV": -1.28, "lower_mark_eV": -2.0, "upper_mark_eV": -0.9}, "P 3p": {"electrons_per_atom": 3.8, "centre_eV": -2.54, "lower_mark_eV": -3.3, "upper_mark_eV": -2.2}, "Se 4p": {"electrons_per_atom": 4.5, "centre_eV": -4.02, "lower_mark_eV": -4.6, "upper_mark_eV": -3.1}}, "states_at_the_fermi_level_per_eV_per_atom": 0.34, "mean_states_per_eV_per_atom_in_ranges_from_the_fermi_level": {"−1.5 to 0 eV": 0.41, "−0.3 to 0 eV": 0.29, "0 to 0.3 eV": 0.37, "0 to 1.5 eV": 0.66}, "shares_at_the_fermi_level_percent": {"La 5d": 74, "La 4f": 11, "Se 4p": 4, "Ge 4p": 4, "P 3p": 3, "the rest": 4}, "states_at_the_fermi_level_per_eV_per_atom_of_its_element": {"La 5d": 0.5, "La 4f": 0.073, "Ge 4s": 0.001, "Ge 4p": 0.16, "P 3p": 0.056, "Se 4p": 0.056}}, "ground_state": {"method": "r²SCAN+rVV10", "program": "our DFT code", "energy_above_hull_meV_per_atom": 2, "magnetic_order": "none"}, "notes_on_the_results": {"notes": ["Part of La 5d lies far down, among the s bands, which pull its lower mark down to −8.2 eV, and can pull its centre too, which comes out at −2.90 eV, so neither is given as a value.", "Within 1.5 eV of the Fermi level the density of states, per eV and atom and averaged over about 0.1 eV, is highest (1.21) at the upper end of that range. Within 1.5 eV of the Fermi level it is lowest (0.11) at −0.70 eV."]}, "run_times": {"this_property": ["Our DFT code, r²SCAN+rVV10 single point with density of states (12 atoms, 405 k-points, 2,048-point k-mesh for the density of states): 2.0 min on 16 vCPUs (AMD EPYC)."]}}